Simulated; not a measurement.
{"formula": "NbFeSb", "space_group": "F-43m", "property": "the elastic constants, and the bulk, shear and Young's moduli", "method": {"name": "small strains, starting from the crystal as relaxed in rev-vdW-DF2", "program": "VASP 6.6.1", "run_in": "rev-vdW-DF2", "as_run": ["VASP strained the relaxed crystal, in rev-vdW-DF2."], "in_general": "The cell is strained slightly along each independent direction, its atoms are relaxed, and the elastic constants are read from the stresses, in the ground state's own method and magnetic order. The moduli are Hill's means for a dense polycrystal at 0 K. They say how a perfect crystal gives at first, and nothing of when it yields or breaks. Our DFT code, VASP or ABINIT gives the forces and stresses, and our own scripts fit the constants to them. Outside our DFT code they also relax the atoms, and they correct VASP's stress for its cutoff."}, "notes": ["VASP strained the relaxed crystal, in rev-vdW-DF2."], "values": {"bulk_modulus_in_GPa": 172, "shear_modulus_in_GPa": 82, "Young's_modulus_in_GPa": 211}, "structure": {"cell": {"a": 5.93}, "sites": [["Nb", "4a", 0, 0, 0], ["Fe", "4c", 0.25, 0.25, 0.25], ["Sb", "4b", 0.5, 0.5, 0.5]], "relaxed_in": "rev-vdW-DF2", "starting_structure": "a calculated one from the Materials Project"}, "notes_on_the_results": {"notes": ["Elastic constants in GPa (atoms relaxed under strains of about 1%): C₁₁ = 320, C₁₂ = 97.6, C₄₄ = 66.1.", "A polycrystal, by Hill's mean: bulk modulus 172 GPa, shear modulus 81.6 GPa, Young's modulus 211 GPa, Poisson's ratio 0.30."]}, "run_times": {"this_calculation": ["The learned potential PET-OMat, finite-difference Hessian to precondition DFT's relaxation, 2 runs (3 atoms): 10 s each on 4 vCPUs (AMD EPYC).", "VASP, rev-vdW-DF2 relaxation in a fixed cell for the elastic constants, 2 runs (3 atoms, 1,024 k-points, 3 steps): 2.2 to 2.6 min each on 16 vCPUs (AMD EPYC).", "Together these used 79 vCPU-minutes."]}}